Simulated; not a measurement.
{"formula": "KLiCeS3", "space_group": "P2_1/m", "property": "orbital make-up of the electronic states", "method": {"name": "r²SCAN+rVV10, with Löwdin's projections of the states", "program": "our DFT code", "known_error": "In our tests on 61 crystals, our DFT code and VASP agreed within 0.05 eV on a centre and 1 point on a share nine times in ten, but another choice of orbitals often changes a share by 10 to 60% of itself, and typically moves a centre by 0.1 eV, or by 0.3 for an early metal's d and 0.7 for a metal's p."}, "notes": ["Our DFT code projects the states on free atoms' orbitals, made orthogonal by Löwdin's method, and our own script averages over energy, so counts and shares are approximate.", "A shell's centre is the mean energy of the middle 80% of its filled states, over all its element's atoms, and its marks are the means around their 10% and 90% points. Its count includes its share of the bonds, so a formally empty shell has one too.", "Energies are from the valence-band top, and states are counted down to −12 eV, or −17 for K 3p, Ce 5d and S 3p. A shell may have gaps between its marks, so its centre is a mean and needn't be a level. Weight in a distant band can pull a mark far out, and the centre too.", "The shares of the highest filled and the lowest empty state are means over any states that are degenerate with them. Those within 0.3 eV can differ, since a flatter band nearby can outweigh that state.", "The rest of the states lies in shells that aren't named, such as most elements' outer s, or in no orbital, as between the atoms. Most metals' empty p shells aren't projected on, so their neighbours' counts and shares take in part of that weight.", "The d shell of Ce is wide enough to take in part of the neighbours' states, so its weight in the filled states can be too high.", "These states are calculated without spin–orbit coupling, which would split Ce 4f.", "The remaining notes are on the crystal's structure and ground state.", "r²SCAN leaves the 4f electron of trivalent Ce at the Fermi level, which can make an insulator a metal. A partly filled 4f shell has several states in r²SCAN, and a calculation can end in one that is up to 0.1 eV per atom above the lowest.", "The gap in r²SCAN+rVV10 is typically 20 to 30% too narrow, by our tests."], "caution": "The crystal's structure or ground state is in some doubt; see the notes after the results.", "structure": {"cell": {"a": 8.592, "b": 4.12, "c": 8.917, "beta": 104.28}, "sites": [["K", "2e", 0.2003, 0.25, 0.2479], ["Li", "2e", 0.08, 0.25, 0.591], ["Ce", "2e", 0.6788, 0.25, 0.1609], ["S", "2e", 0.1246, 0.25, 0.868], ["S", "2e", 0.5398, 0.25, 0.8433], ["S", "2e", 0.7985, 0.25, 0.4626]], "relaxed_in": "r²SCAN+rVV10", "starting_structure": "a calculated one from the Alexandria database"}, "values": {"filled_shells": {"K 3p": {"electrons_per_atom": 6.0, "centre_eV": -12.54, "lower_mark_eV": -12.6, "upper_mark_eV": -12.4}, "Ce 5d": {"electrons_per_atom": 2.2, "centre_eV": null, "lower_mark_eV": null, "upper_mark_eV": -0.9}, "Ce 4f": {"electrons_per_atom": 1.0, "centre_eV": -0.61, "lower_mark_eV": -1.5, "upper_mark_eV": -0.2}, "S 3p": {"electrons_per_atom": 4.8, "centre_eV": -1.17, "lower_mark_eV": -2.2, "upper_mark_eV": -0.3}}, "shares_within_0.3_eV_of_the_valence_band_top_percent": {"S 3p": 85, "Ce 4f": 11, "Ce 5d": 2, "the rest": 2}, "shares_within_0.3_eV_of_the_conduction_band_bottom_percent": {"Ce 4f": 97, "S 3p": 2, "Ce 5d": 1, "the rest": 1}, "shares_of_the_highest_filled_state_percent": {"S 3p": 85, "Ce 4f": 13, "the rest": 2}, "shares_of_the_lowest_empty_state_percent": {"Ce 4f": 99}}, "ground_state": {"method": "r²SCAN+rVV10", "program": "our DFT code", "energy_above_hull_meV_per_atom": 40, "magnetic_order": "none"}, "notes_on_the_results": {"notes": ["Part of Ce 5d lies far down, among the s bands, which pull its lower mark down to −11.0 eV, and can pull its centre too, which comes out at −2.88 eV, so neither is given as a value.", "The highest energy at which K 3p holds most of the states is −12.42 eV, and the next band begins 0.85 eV above that.", "The remaining notes are on the crystal's structure and ground state.", "Its Ce comes out tetravalent, with no moment, which is doubtful in a compound without N, O, F or Cl: in our tests Ce was trivalent in all 30 such compounds that had a gap and a measured structure, though most of their formulas ask for that. So the real crystal, if it exists, may have moments on Ce, and then a narrower gap or none, whatever the method's usual error."]}, "run_times": {"this_property": ["Our DFT code, r²SCAN+rVV10 single point with density of states (12 atoms, 54 k-points, 686-point k-mesh for the density of states): 44 s on 16 vCPUs (Intel Xeon)."]}}